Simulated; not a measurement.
{"material": "amorphous Hf₇₉Zr₂₁ oxide", "family": "amorphous high-κ oxides", "design": {"base": "Hf", "second": "Zr", "second_percent": 21, "third": null, "third_percent": 0, "fourth": null, "fourth_percent": 0, "nitrogen": 0}, "nominal_atomic_percent": {"Hf": 26.33, "O": 66.67, "Zr": 7.0}, "method": "One cell of this glass, which learned potentials quenched from the melt and DFT then relaxed. One cell's values scatter about the glass's. Springs kept the hot anions from pairing. So fast a quench leaves more disorder than a real glass has, and the composition may really crystallise or unmix. VASP then calculated the cells in r²SCAN+rVV10 at one k-point, without spin. A cell counts as relaxed if no force is over 0.15 eV/Å. A learned potential proposes how the ions follow a strain or a field, and directions in which it slides are pinned. That can leave one cell's modulus a fifth too high. The moduli are Voigt's averages, an upper bound. Neighbours are counted within 1.32 times the cation's usual distance to its three nearest anions, and their means are over the cations. The mean bond length averages each kind of bond's median. The formation energy is from the elements' crystals and molecules, whose runs had their own cutoff and k-meshes, with no correction. The electrons' responses are plain r²SCAN's. The spectrum is of independent electrons on a finer mesh, with the empty bands raised by HSE06's shift. Tauc's line is fitted where α is 30,000 to 200,000 per cm, and no gap is given where it ends well below the cells' lowest transitions. The index is at 633 nm, from ε∞ in a finite field, with that spectrum's dispersion.", "check_against_measurements": {"summary": "Against measurements on dense films and bulk glasses of oxides and oxynitrides, this method's mean error, and its root-mean-square error in a change, were: density 1% low and 5% (45 cases); Young's modulus 18% low and 21% (29 cases); index 1% high and 3% (34 cases); dielectric constant κ 3% low and 37% (76 cases); Tauc gap 13% low and 23% (31 cases, and 1 with no value). Over amorphous materials of all sorts, they were 1% high and 2% for 50 bond lengths, and 1% high and 13% for 53 coordination numbers. No formation energy or thermal conductivity was compared.", "properties": {"density": {"bar": "met", "least_change_taken_as_resolved": "12%"}, "Young's modulus": {"bar": "missed, with an error in a change of 21% (23% among films), against a bar of 11% and 64% for predicting no change", "least_change_taken_as_resolved": "26%"}, "refractive index": {"bar": "missed, with an error in a change of 4.1% among films, against a bar of 3.5% and 19% for predicting no change", "least_change_taken_as_resolved": "7%"}, "dielectric constant κ": {"bar": "missed, with an error in a change of 37% (45% among films), against a bar of 15% and 90% for predicting no change", "least_change_taken_as_resolved": "57%"}, "Tauc gap": {"bar": "missed, with an error in a change of 23%, against a bar of 9% and 39% for predicting no change", "least_change_taken_as_resolved": "26%"}, "mean bond length": {"bar": "missed, with an error in a change of 2.7% among films, against a bar of 2% and 22% for predicting no change", "least_change_taken_as_resolved": "4%"}, "mean coordination number": {"bar": "missed, with an error in a change of 13% (15% among films), against a bar of 10% and 69% for predicting no change", "least_change_taken_as_resolved": "17%"}}}, "atoms_in_the_cell": {"Hf": 26, "O": 66, "Zr": 7}, "density_g_per_cm3": 8.318, "youngs_modulus_gpa": 141.3, "mean_coordination": 6.424, "mean_bond_length_angstrom": 2.109, "formation_energy_ev_per_atom": -3.694, "bulk_modulus_gpa": 121.182, "shear_modulus_gpa": 54.11, "failures": [], "structure_from_the_learned_potential": {"cubic_cell_side_angstrom": 10.871, "positions_angstrom": {"Hf": [[4.633, 6.769, 10.802], [2.795, 8.717, 2.411], [2.178, 8.161, 8.294], [9.193, 5.853, 10.79], [7.616, 2.814, 7.008], [5.099, 6.132, 3.964], [0.658, 10.467, 5.088], [10.267, 7.853, 2.485], [7.576, 4.166, 2.81], [1.419, 6.286, 0.122], [4.558, 2.84, 4.672], [10.038, 2.224, 3.615], [10.111, 5.111, 5.417], [4.405, 5.698, 7.12], [0.292, 2.837, 10.333], [3.989, 3.428, 0.875], [6.067, 8.771, 8.919], [7.097, 3.346, 10.466], [9.735, 8.285, 7.887], [4.753, 2.784, 8.105], [5.223, 10.217, 4.248], [8.504, 0.14, 5.723], [7.499, 7.803, 5.088], [1.548, 3.194, 6.705], [6.903, 7.996, 1.986], [6.429, 1.116, 1.844]], "O": [[10.687, 0.834, 10.317], [7.238, 6.254, 3.541], [5.784, 2.337, 6.292], [9.466, 9.691, 9.333], [8.083, 2.169, 2.73], [4.477, 1.202, 0.877], [6.113, 4.457, 7.479], [2.243, 2.636, 0.298], [8.524, 8.407, 3.461], [0.571, 7.572, 7.119], [3.324, 2.226, 6.283], [3.136, 7.137, 6.743], [8.337, 2.094, 5.304], [0.903, 2.859, 8.479], [7.467, 5.156, 9.692], [10.822, 6.644, 4.237], [2.023, 9.349, 6.223], [0.023, 3.11, 5.33], [4.135, 9.166, 8.495], [5.449, 6.738, 8.699], [9.331, 4.258, 3.751], [6.436, 10.024, 2.221], [1.215, 0.934, 6.526], [9.147, 2.839, 9.73], [4.996, 3.747, 10.02], [1.975, 10.066, 9.086], [3.913, 8.548, 0.65], [10.681, 6.14, 1.422], [1.17, 1.121, 3.842], [3.991, 4.868, 5.244], [2.918, 6.784, 9.588], [6.351, 7.914, 10.754], [5.865, 10.423, 9.951], [0.548, 7.862, 9.681], [3.172, 7.173, 3.733], [7.014, 9.816, 5.312], [8.479, 0.936, 7.583], [2.112, 10.566, 0.917], [3.459, 10.364, 3.254], [8.35, 4.398, 1.001], [5.573, 1.284, 3.749], [6.051, 3.254, 1.427], [4.462, 10.574, 5.99], [1.155, 5.208, 6.088], [8.908, 6.822, 6.169], [9.758, 0.255, 4.179], [9.135, 6.683, 8.907], [0.185, 2.356, 1.824], [5.407, 6.429, 1.815], [8.735, 4.476, 6.926], [0.164, 4.911, 10.219], [7.572, 1.306, 0.227], [1.334, 8.014, 1.252], [9.935, 9.69, 6.298], [7.526, 8.314, 7.578], [8.595, 7.367, 1.102], [3.169, 5.351, 0.813], [5.652, 8.19, 3.834], [5.844, 4.157, 3.853], [3.316, 4.211, 7.853], [10.167, 9.57, 1.432], [3.809, 1.15, 8.811], [1.05, 8.874, 3.759], [3.406, 2.832, 2.865], [6.685, 2.248, 8.788], [5.998, 6.578, 5.898]], "Zr": [[2.962, 0.132, 7.176], [1.633, 7.264, 5.281], [0.393, 9.726, 10.728], [7.503, 6.002, 7.795], [3.887, 10.593, 10.341], [2.054, 1.396, 2.105], [8.774, 0.791, 9.589]]}}, "structure_relaxed_by_dft": {"cubic_cell_side_angstrom": 10.814, "positions_angstrom": {"Hf": [[4.644, 6.686, 10.72], [2.776, 8.679, 2.371], [2.171, 8.11, 8.25], [9.148, 5.815, 10.724], [7.596, 2.789, 7.011], [5.069, 6.087, 3.939], [0.641, 10.419, 5.045], [10.214, 7.801, 2.476], [7.536, 4.177, 2.792], [1.413, 6.241, 0.109], [4.536, 2.819, 4.673], [9.995, 2.242, 3.582], [10.063, 5.092, 5.391], [4.384, 5.669, 7.09], [0.26, 2.801, 10.307], [3.959, 3.424, 0.884], [6.052, 8.739, 8.861], [7.051, 3.34, 10.417], [9.681, 8.241, 7.813], [4.725, 2.762, 8.069], [5.177, 10.154, 4.226], [8.441, 0.162, 5.655], [7.46, 7.776, 5.069], [1.542, 3.192, 6.693], [6.867, 7.956, 1.972], [6.405, 1.125, 1.868]], "O": [[10.588, 0.817, 10.256], [7.215, 6.225, 3.528], [5.769, 2.313, 6.275], [9.393, 9.617, 9.282], [8.031, 2.171, 2.745], [4.455, 1.198, 0.895], [6.079, 4.416, 7.457], [2.234, 2.604, 0.294], [8.48, 8.379, 3.448], [0.575, 7.529, 7.073], [3.308, 2.206, 6.28], [3.143, 7.124, 6.699], [8.313, 2.126, 5.289], [0.92, 2.82, 8.463], [7.401, 5.159, 9.662], [10.765, 6.617, 4.208], [2.002, 9.3, 6.18], [0.035, 3.114, 5.297], [4.119, 9.137, 8.468], [5.439, 6.714, 8.64], [9.294, 4.264, 3.715], [6.398, 9.974, 2.214], [1.181, 0.937, 6.49], [9.063, 2.813, 9.589], [4.965, 3.771, 9.972], [1.951, 10.011, 9.036], [3.921, 8.481, 0.65], [10.629, 6.086, 1.42], [1.168, 1.14, 3.821], [3.954, 4.834, 5.225], [2.929, 6.726, 9.524], [6.334, 7.871, 10.695], [5.889, 10.382, 9.911], [0.548, 7.8, 9.62], [3.165, 7.133, 3.692], [6.951, 9.775, 5.277], [8.391, 0.888, 7.527], [2.11, 10.481, 0.902], [3.418, 10.345, 3.216], [8.348, 4.327, 0.977], [5.551, 1.27, 3.76], [6.014, 3.258, 1.434], [4.415, 10.513, 5.964], [1.16, 5.202, 6.063], [8.88, 6.796, 6.132], [9.707, 0.279, 4.13], [9.085, 6.649, 8.85], [0.184, 2.351, 1.784], [5.412, 6.342, 1.796], [8.695, 4.463, 6.895], [0.149, 4.867, 10.161], [7.55, 1.338, 0.269], [1.318, 7.957, 1.235], [9.865, 9.642, 6.23], [7.483, 8.279, 7.494], [8.56, 7.32, 1.105], [3.147, 5.332, 0.826], [5.618, 8.14, 3.8], [5.824, 4.127, 3.862], [3.283, 4.194, 7.82], [10.113, 9.535, 1.438], [3.792, 1.137, 8.792], [1.048, 8.835, 3.724], [3.399, 2.823, 2.864], [6.625, 2.194, 8.771], [5.97, 6.529, 5.867]], "Zr": [[2.918, 0.133, 7.161], [1.645, 7.229, 5.238], [0.369, 9.673, 10.66], [7.467, 5.967, 7.742], [3.881, 10.534, 10.303], [2.077, 1.369, 2.098], [8.66, 0.76, 9.537]]}}, "run_times": ["melt and quench on the learned potential PET-MAD-S 1.6 (with VASP's single points, to correct its pressure), 6 runs (99 to 102 atoms): 3,876 to 9,460 s each on 4 vCPUs (AMD EPYC, Intel Xeon).", "r²SCAN+rVV10 relaxation in VASP, 6 runs (99 to 102 atoms): 251 to 1,698 s each on 16 vCPUs (AMD EPYC, Intel Xeon).", "r²SCAN response to a field in VASP, 4 runs (99 to 102 atoms): 1,055 to 2,051 s each on 16 vCPUs (AMD EPYC, Intel Xeon).", "r²SCAN+rVV10 force constants in VASP, 4 runs (99 to 102 atoms): 820 to 1,633 s each on 16 vCPUs (AMD EPYC, Intel Xeon).", "r²SCAN+rVV10 elastic constants in VASP, 6 runs (99 to 102 atoms): 1,097 to 1,461 s each on 16 vCPUs (AMD EPYC, Intel Xeon).", "HSE06 levels in VASP, 4 runs (99 to 102 atoms): 182 to 304 s each on 16 vCPUs (AMD EPYC, Intel Xeon).", "r²SCAN optical spectrum in VASP, 4 runs (99 to 102 atoms): 573 to 910 s each on 16 vCPUs (AMD EPYC)."]}